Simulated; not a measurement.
{"formula": "LaIr3", "space_group": "R-3m", "property": "relaxed structure and ground state", "method": {"name": "AM05", "program": "VASP 6.6.1", "in_general": "The crystal is relaxed with density functional theory in VASP, a plane-wave PAW code, using AM05, a GGA functional, with spin. DFT starts from a learned potential's guess (PET-MAD or PET-OMat) where that lies near the starting structure, and from the starting structure too where the guess goes far. A few collinear magnetic orders are tried wherever a moment survives, and the relaxation keeps the starting symmetry unless such an order lowers it. All this is at 0 K, for perfectly ordered crystals, without zero-point energy, spin–orbit coupling, a Hubbard U or long-range dispersion forces. VASP gives the energies, forces and stresses, and our own optimiser moves the atoms and the cell, with the stress corrected for the finite cutoff."}, "values": {"volume_Å3_per_atom": 18.01, "density_g_per_cm3": 16.49, "formation_energy_eV_per_atom": -0.459, "band_gap_eV": 0.0, "magnetic_order": "none"}, "structure": {"cell": {"a": 5.334, "c": 26.318}, "sites": [["La", "3a", 0, 0, 0], ["La", "6c", 0, 0, 0.14], ["Ir", "3b", 0, 0, 0.5], ["Ir", "6c", 0, 0, 0.3319], ["Ir", "18h", 0.1646, 0.8354, 0.4136]], "relaxed_in": "AM05", "starting_structure": "a calculated one from the Materials Project", "before_relaxation": {"space_group": "R-3m", "cell": {"a": 5.393, "c": 26.583}, "sites": [["La", "3a", 0, 0, 0], ["La", "6c", 0, 0, 0.1396], ["Ir", "3b", 0, 0, 0.5], ["Ir", "6c", 0, 0, 0.3313], ["Ir", "18h", 0.1641, 0.8359, 0.4134]]}}, "notes_on_the_results": {"notes": ["Relaxed LaIr₃: space group R-3m, 12 atoms in the primitive cell, 18.01 Å³ per atom, 16.49 g/cm³", "Neighbours: La1 has 18 Ir (6 at 3.08 and 12 at 3.40 Å) and 2 La at 3.68 Å. La2 has 12 Ir (6 at 3.10, 3 at 3.16 and 3 at 3.36 Å) and 4 La (3 at 3.38 and 1 at 3.68 Å). Ir1 has 6 Ir at 2.74 Å and 6 La at 3.16 Å [icosahedron]. Ir2 has 9 Ir (3 at 2.59, 3 at 2.63 and 3 at 3.08 Å) and 3 La at 3.08 Å. Ir3 has 7 Ir at 2.59 to 2.74 Å and 5 La (2 at 3.10, 1 at 3.36 and 2 at 3.40 Å) [icosahedron].", "Formation energy: −0.459 eV per atom, from double hcp La (space group P6_3/mmc) and fcc Ir (space group Fm-3m).", "Magnetism: no moments. No lower state came from starting with parallel or opposed spins.", "Band gap (AM05): none, so it is a metal. The density of states at the Fermi level, averaged over about 0.1 eV, is 0.92 per eV per atom."]}, "run_times": {"this_calculation": ["VASP, AM05 single point, 13 runs (12 atoms): from 44 s (108 k-points, light settings) to 3.0 min (108 k-points, spin-polarised, light settings) on 16 vCPUs, summing to 22 min.", "The learned potential PET-OMat, finite-difference Hessian to precondition DFT's relaxation (12 atoms): 10 s on 4 vCPUs (Intel Xeon).", "VASP, AM05 relaxation (12 atoms, 108 k-points, 4 steps): 4.0 min on 16 vCPUs (Intel Xeon).", "VASP, AM05 single point with band energies (12 atoms, 242 k-points, bands at 68 k-points): 4.7 min on 16 vCPUs (AMD EPYC).", "Together these used 8.1 vCPU-hours."]}}